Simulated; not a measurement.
{"formula": "Ga4As3P", "space_group": "P-43m", "property": "point defect", "of": {"defect": "interstitial H"}, "method": {"name": "r²SCAN supercell at one k-point, searched from several starting structures in PBEsol, corrected for its size, and set against HSE06's band edges", "program": "VASP 6.6.1, with our DFT code for the band edges and the permittivity, and pydefect 0.10.1 for the correction", "known_error": "Hydrogen's levels were 0.07 eV from measured ones on average in eight semiconductors; formation energies were 0.5 eV off for Schottky and Frenkel pairs, nearly all in halides, and a like calculation of neutral oxygen vacancies was 0.8 eV off."}, "notes": ["Charges from +1 to −1 were calculated, in a supercell of 48 atoms whose images lie 9.7 Å apart. There, at one mean-value k-point, away from Γ, VASP relaxed twelve defect structures with PBEsol, and then, with r²SCAN, the best at each charge that the defect held. A relaxation stops, often at its first step in the second functional, once it is predicted to gain under 4 meV more in the first or 8 meV in the second, and that gain is counted. One that runs out of steps may have up to 50 meV left. The size correction (after Kumagai and Oba) uses a static permittivity of 12.9.", "H₂ is taken as no richer than at 1000 K and 1 bar, and all else is at 0 K.", "Only its likeliest places were calculated, so a lower one may have been missed. Only the nearest neighbours are listed, so longer bonds may be left out.", "The remaining notes are on the crystal's structure and ground state.", "The gap in r²SCAN is typically 20 to 30% too narrow, by our tests."], "structure": {"cell": {"a": 5.611}, "sites": [["Ga", "4e", 0.2457, 0.2457, 0.2457], ["As", "3c", 0, 0.5, 0.5], ["P", "1a", 0, 0, 0]], "relaxed_in": "r²SCAN", "starting_structure": "an ordered model of a disordered alloy, made by putting other elements into a structure from the Materials Project or the Crystallography Open Database and relaxing it with the learned potential PET-OMat"}, "values": {"host_band_gap_eV": 1.67, "stable_charges": [1, -1], "transition_levels": [{"charges": "+1/-1", "above_valence_band_eV": 1.03, "below_conduction_band_eV": 0.64}], "formation_energy_with_fermi_level_at_valence_band_top_eV": {"+1": 1.25, "0": 2.56, "-1": 3.3}, "formation_energy_with_fermi_level_in_mid_gap_eV": 2.08, "growth_for_these_energies": {"favours_the_defect": "most", "chemical_potentials_from_elements_at_0_K_eV": {"H": -0.71}, "in_equilibrium_with": ["H₂ gas at 1000 K and 1 bar"]}, "capture_of_a_carrier": {"charge_before": 0, "captures": "electron", "zero_phonon_line_eV": 0.93, "relaxation_energy_eV": 1.15, "mean_phonon_energy_meV": null, "huang_rhys_factor": null, "classical_barrier_to_nonradiative_capture_eV": null, "emission_peak_if_radiative_eV": null, "emission_width_at_300_K_eV": null}}, "ground_state": {"method": "r²SCAN", "program": "our DFT code", "energy_above_hull_meV_per_atom": 5, "magnetic_order": "none"}, "notes_on_the_results": {"notes": ["Aligned by the mean electrostatic potential, HSE06's valence-band top lies 0.18 eV below r²SCAN's, and its conduction-band bottom 0.23 eV above r²SCAN's, whose gap is 1.26 eV with the supercell's settings. Unless it is said below, a deep level stays put while those edges move, so its depth changes by that edge's shift.", "The level (+1/−1) takes more than one electron at once (negative U), and there the charge 0 lies 0.29 eV higher.", "At a charge of +1, it has 1 P at 1.40 Å. At a charge of −1, it has 1 Ga at 1.73 Å.", "At a charge of 0 the defect can capture an electron from the conduction-band bottom, which frees 0.93 eV. The atoms then rearrange, by 8.5 amu^½ Å in mass-weighted distance, and give 1.15 eV to phonons, which is more than that, so it gives off no light. An atom moves by 1.5 Å or more, so that distance is too long if a like site lies nearer. By the forces that set off that motion, the phonons' mean energy is 34 meV, and so the Huang–Rhys factor is 34. The two states' parabolas cross 0.01 eV up, which is the classical barrier to capture without light. Any error in HSE06's gap passes into these energies. This capture is at the level (0/−1), 0.74 eV above the valence-band top and 0.93 eV below the conduction-band bottom. That isn't among the levels above, since the state at a charge of 0 misses being stable by 0.29 eV where it comes nearest. In that state, with one unpaired electron and 67% of the atoms' spin on one Ga and one P, it has 1 P at 1.55 Å and 1 Ga at 1.75 Å. One pair of parabolas doesn't describe so long a move, so the phonons' energy, the Huang–Rhys factor and the barrier can't be trusted. In our tests in GaN, this method's emission peaks were 0.15 to 0.9 eV too low."]}, "run_times": {"this_property": ["Our DFT code, r²SCAN single point (8 atoms, 54 k-points): 6 s on 4 vCPUs (AMD EPYC).", "Our DFT code, HSE06 single point with band energies (8 atoms, 5×5×5 k-mesh, bands at 2 k-points): 35 s on 16 vCPUs (AMD EPYC).", "Our DFT code, r²SCAN single point with band energies (8 atoms, 5×5×5 k-mesh, bands at 4 k-points): 7 s on 4 vCPUs (AMD EPYC).", "Our DFT code, r²SCAN DFPT Γ-point phonons, permittivity and Born charges with their ground state (8 atoms, 128 k-points, 432-point k-mesh for the density and further k-points of its own for the field's response): 66 s on 16 vCPUs (AMD EPYC).", "pydefect, finite-size charge corrections, 17 runs: 2 to 3 s each on 4 vCPUs, summing to 39 s.", "Its runs, timed or not, include those on the perfect crystal, and any on an element, but not those behind its hull of competing phases."]}}